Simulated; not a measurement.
{"material": "amorphous Hf₀.₉Y₀.₁O₁.₆₇N₀.₁₉ on 4H-SiC", "family": "amorphous insulators on GaN and silicon carbide", "design": {"channel": "4H-SiC", "host": "Hf", "guest": "Y", "share": 0.1, "nitrogen": 0.1}, "what": "one periodic stack of amorphous Hf₀.₉Y₀.₁O₁.₆₇N₀.₁₉ and 4H-SiC(0001), with two interfaces", "formula": "Hf29Y3C120H24N7O64Si120", "method": "Quenched from the melt with the learned potential PET-MAD, and partly relaxed in r²SCAN with the channel's inner planes held. The barriers use this stack's line-up, HSE06 edges for the channel, and dielectric-dependent PBE0 edges for the vibrating glass. The channel is two mirrored halves, whose backs are capped with hydrogen and face each other across a gap.", "check_against_measurements": {"summary": "Barriers for holes were compared with 18 photoemission values from three groups, mostly of simple oxides on GaN. A change of insulator within one group's values was 0.63 eV off, against 1.03 eV for predicting no change, but among the metal oxides alone it was hardly better than predicting no change. Barriers for electrons failed the same check (1.6 eV off, no better than no change), and oxynitrides, the interface's own dipole and the other properties are unchecked.", "properties": {"barrier for holes": {"bar": "missed, with an error in a change of 0.63 eV, where 0.5 was allowed and predicting no change gives 1.03", "least_change_taken_as_resolved": "0.65 eV"}}, "failed": {"barrier for electrons": "an error in a change of 1.63 eV, against a bar of 0.50 and 1.60 for predicting no change"}}, "known_limit": "Against 12 measured cases on GaN and SiC, ten of this method's conduction edges were within about 0.8 eV, as often high as low. MgO's was about 3 eV too low, and that of an oxide of Al and Ti 1.5 eV too high. So a change in the barrier for electrons between insulators was no better than predicting none.", "caveats": ["By our own rule, a cell is partly crystallised if its cations' strongest Bragg peak is over half a perfect crystal's. Glassy ones have 0.15 to 0.4 of it, and some lie between.", "The hybrid's gaps of these glasses can miss those of real films by about 2 eV either way. Silica's is 9.9 eV against a measured 8.9 (Afanas'ev and Stesmans, 2000), and MgO's barriers on GaN are 2.3 eV for holes and 0.1 for electrons, against a measured 1.2 and 2.8 (Supardan and colleagues, 2019)."], "against_photoemission": "This very pair wasn't compared. In the check's HfO₂ on 4H-SiC, the insulator's conduction edge over the channel's valence edge is 0.23 eV above one group's measured value, and the barrier for holes is 0.57 eV above one group's measured value. Nitrogen moves the valence edge, and this design may miss by another amount.", "quench_ps": 13.8, "partly_crystallised": false, "strongest_bragg_peak_of_the_cations": 0.278, "barriers_ev": {"electrons": 0.727, "holes": 1.384}, "r2scan_gap_at_one_k_point_ev": 2.911, "largest_force_left_ev_angstrom": 0.053, "structure_from_learned_potential": {"lattice_angstrom": [[9.228, 5.328, 0.0], [-9.228, 5.328, 0.0], [0.0, 0.0, 43.454]], "sites_fractional": [["Si", 0.9995, 0.5058, 0.6297], ["Si", 0.1698, 0.8389, 0.6308], ["Si", 0.0015, 0.0044, 0.6325], ["Si", 0.1675, 0.3366, 0.6323], ["Si", 0.3335, 0.6692, 0.6296], ["Si", 0.3369, 0.1695, 0.6299], ["Si", 0.5001, 0.5075, 0.6312], ["Si", 0.6664, 0.8372, 0.6301], ["Si", 0.5016, 0.0023, 0.6288], ["Si", 0.6663, 0.3398, 0.6312], ["Si", 0.8341, 0.671, 0.6319], ["Si", 0.834, 0.1706, 0.6289], ["C", 0.1674, 0.6716, 0.6163], ["C", 0.3344, 0.0027, 0.6155], ["C", 0.168, 0.1695, 0.6173], ["C", 0.3324, 0.5014, 0.6163], ["C", 0.5011, 0.8354, 0.6152], ["C", 0.5001, 0.3388, 0.6165], ["C", 0.6689, 0.6713, 0.6167], ["C", 0.8346, 0.0029, 0.6163], ["C", 0.6677, 0.1725, 0.6162], ["C", 0.8328, 0.5051, 0.6163], ["C", 0.0008, 0.8367, 0.6174], ["C", 0.0018, 0.3379, 0.6163], ["Si", 0.1667, 0.6676, 0.5727], ["Si", 0.333, 0.0002, 0.5723], ["Si", 0.1667, 0.1672, 0.5732], ["Si", 0.3329, 0.4996, 0.5729], ["Si", 0.5003, 0.8334, 0.5722], ["Si", 0.4999, 0.3345, 0.5729], ["Si", 0.6672, 0.6673, 0.5729], ["Si", 0.8337, 0.0002, 0.5727], ["Si", 0.6669, 0.1681, 0.5726], ["Si", 0.8329, 0.501, 0.5728], ["Si", 0.9998, 0.8338, 0.5732], ["Si", 0.0007, 0.3342, 0.5727], ["C", 0.1667, 0.5, 0.5583], ["C", 0.3333, 0.8333, 0.5583], ["C", 0.1667, 1.0, 0.5583], ["C", 0.3333, 0.3333, 0.5583], ["C", 0.5, 0.6667, 0.5583], ["C", 0.5, 0.1667, 0.5583], ["C", 0.6667, 0.5, 0.5583], ["C", 0.8333, 0.8333, 0.5583], ["C", 0.6667, 1.0, 0.5583], ["C", 0.8333, 0.3333, 0.5583], ["C", 0.0, 0.6667, 0.5583], ["C", 0.0, 0.1667, 0.5583], ["Si", 0.1667, 0.5, 0.5148], ["Si", 0.3333, 0.8333, 0.5148], ["Si", 0.1667, 1.0, 0.5148], ["Si", 0.3333, 0.3333, 0.5148], ["Si", 0.5, 0.6667, 0.5148], ["Si", 0.5, 0.1667, 0.5148], ["Si", 0.6667, 0.5, 0.5148], ["Si", 0.8333, 0.8333, 0.5148], ["Si", 0.6667, 1.0, 0.5148], ["Si", 0.8333, 0.3333, 0.5148], ["Si", 0.0, 0.6667, 0.5148], ["Si", 0.0, 0.1667, 0.5148], ["C", 0.1667, 0.6667, 0.5002], ["C", 0.3333, 0.0, 0.5002], ["C", 0.1667, 0.1667, 0.5002], ["C", 0.3333, 0.5, 0.5002], ["C", 0.5, 0.8333, 0.5002], ["C", 0.5, 0.3333, 0.5002], ["C", 0.6667, 0.6667, 0.5002], ["C", 0.8333, 0.0, 0.5002], ["C", 0.6667, 0.1667, 0.5002], ["C", 0.8333, 0.5, 0.5002], ["C", 0.0, 0.8333, 0.5002], ["C", 0.0, 0.3333, 0.5002], ["Si", 0.1667, 0.6667, 0.4568], ["Si", 0.3333, 0.0, 0.4568], ["Si", 0.1667, 0.1667, 0.4568], ["Si", 0.3333, 0.5, 0.4568], ["Si", 0.5, 0.8333, 0.4568], ["Si", 0.5, 0.3333, 0.4568], ["Si", 0.6667, 0.6667, 0.4568], ["Si", 0.8333, 0.0, 0.4568], ["Si", 0.6667, 0.1667, 0.4568], ["Si", 0.8333, 0.5, 0.4568], ["Si", 0.0, 0.8333, 0.4568], ["Si", 0.0, 0.3333, 0.4568], ["C", 1.0, 0.5, 0.4425], ["C", 0.1667, 0.8333, 0.4425], ["C", 0.0, 0.0, 0.4425], ["C", 0.1667, 0.3333, 0.4425], ["C", 0.3333, 0.6667, 0.4425], ["C", 0.3333, 0.1667, 0.4425], ["C", 0.5, 0.5, 0.4425], ["C", 0.6667, 0.8333, 0.4425], ["C", 0.5, 1.0, 0.4425], ["C", 0.6667, 0.3333, 0.4425], ["C", 0.8333, 0.6667, 0.4425], ["C", 0.8333, 0.1667, 0.4425], ["Si", 1.0, 0.5, 0.3989], ["Si", 0.1667, 0.8333, 0.3989], ["Si", 0.0, 0.0, 0.3989], ["Si", 0.1667, 0.3333, 0.3989], ["Si", 0.3333, 0.6667, 0.3989], ["Si", 0.3333, 0.1667, 0.3989], ["Si", 0.5, 0.5, 0.3989], ["Si", 0.6667, 0.8333, 0.3989], ["Si", 0.5, 1.0, 0.3989], ["Si", 0.6667, 0.3333, 0.3989], ["Si", 0.8333, 0.6667, 0.3989], ["Si", 0.8333, 0.1667, 0.3989], ["C", 0.1667, 0.6667, 0.3844], ["C", 0.3333, 0.0, 0.3844], ["C", 0.1667, 0.1667, 0.3844], ["C", 0.3333, 0.5, 0.3844], ["C", 0.5, 0.8333, 0.3844], ["C", 0.5, 0.3333, 0.3844], ["C", 0.6667, 0.6667, 0.3844], ["C", 0.8333, 0.0, 0.3844], ["C", 0.6667, 0.1667, 0.3844], ["C", 0.8333, 0.5, 0.3844], ["C", 0.0, 0.8333, 0.3844], ["C", 0.0, 0.3333, 0.3844], ["H", 0.1667, 0.6667, 0.3597], ["H", 0.3333, 0.0, 0.3597], ["H", 0.1667, 0.1667, 0.3597], ["H", 0.3333, 0.5, 0.3597], ["H", 0.5, 0.8333, 0.3597], ["H", 0.5, 0.3333, 0.3597], ["H", 0.6667, 0.6667, 0.3597], ["H", 0.8333, 0.0, 0.3597], ["H", 0.6667, 0.1667, 0.3597], ["H", 0.8333, 0.5, 0.3597], ["H", 0.0, 0.8333, 0.3597], ["H", 0.0, 0.3333, 0.3597], ["Si", 0.9972, 0.4962, 0.9974], ["Si", 0.1675, 0.8319, 0.9997], ["Si", 0.001, 0.9994, 0.9998], ["Si", 0.1681, 0.332, 0.9994], ["Si", 0.331, 0.6642, 0.0003], ["Si", 0.3333, 0.1646, 0.0014], ["Si", 0.5016, 0.4963, 0.0016], ["Si", 0.6664, 0.8321, 0.0003], ["Si", 0.5007, 0.9998, 0.9997], ["Si", 0.6667, 0.3321, 0.001], ["Si", 0.8345, 0.6683, 0.999], ["Si", 0.8337, 0.1634, 0.9997], ["C", 0.1639, 0.6626, 0.0136], ["C", 0.3344, 0.9981, 0.0146], ["C", 0.1674, 0.1665, 0.0148], ["C", 0.3337, 0.4993, 0.0143], ["C", 0.4985, 0.8323, 0.014], ["C", 0.5004, 0.3304, 0.0155], ["C", 0.6674, 0.6665, 0.0146], ["C", 0.8332, 0.9976, 0.0145], ["C", 0.667, 0.1649, 0.0143], ["C", 0.8339, 0.4996, 0.0137], ["C", 0.0017, 0.8332, 0.014], ["C", 0.0003, 0.3322, 0.0132], ["Si", 0.1656, 0.6655, 0.0575], ["Si", 0.3336, 0.9995, 0.058], ["Si", 0.1666, 0.1667, 0.058], ["Si", 0.3331, 0.4999, 0.0579], ["Si", 0.4996, 0.8332, 0.0579], ["Si", 0.5002, 0.3329, 0.0585], ["Si", 0.6672, 0.667, 0.0579], ["Si", 0.8334, 0.9995, 0.0579], ["Si", 0.6666, 0.1662, 0.0579], ["Si", 0.8339, 0.5002, 0.0575], ["Si", 0.0002, 0.8333, 0.0576], ["Si", 0.0001, 0.3334, 0.0573], ["C", 0.1667, 0.5, 0.0723], ["C", 0.3333, 0.8333, 0.0723], ["C", 0.1667, 1.0, 0.0723], ["C", 0.3333, 0.3333, 0.0723], ["C", 0.5, 0.6667, 0.0723], ["C", 0.5, 0.1667, 0.0723], ["C", 0.6667, 0.5, 0.0723], ["C", 0.8333, 0.8333, 0.0723], ["C", 0.6667, 1.0, 0.0723], ["C", 0.8333, 0.3333, 0.0723], ["C", 0.0, 0.6667, 0.0723], ["C", 0.0, 0.1667, 0.0723], ["Si", 0.1667, 0.5, 0.1159], ["Si", 0.3333, 0.8333, 0.1159], ["Si", 0.1667, 1.0, 0.1159], ["Si", 0.3333, 0.3333, 0.1159], ["Si", 0.5, 0.6667, 0.1159], ["Si", 0.5, 0.1667, 0.1159], ["Si", 0.6667, 0.5, 0.1159], ["Si", 0.8333, 0.8333, 0.1159], ["Si", 0.6667, 1.0, 0.1159], ["Si", 0.8333, 0.3333, 0.1159], ["Si", 0.0, 0.6667, 0.1159], ["Si", 0.0, 0.1667, 0.1159], ["C", 0.1667, 0.6667, 0.1304], ["C", 0.3333, 0.0, 0.1304], ["C", 0.1667, 0.1667, 0.1304], ["C", 0.3333, 0.5, 0.1304], ["C", 0.5, 0.8333, 0.1304], ["C", 0.5, 0.3333, 0.1304], ["C", 0.6667, 0.6667, 0.1304], ["C", 0.8333, 0.0, 0.1304], ["C", 0.6667, 0.1667, 0.1304], ["C", 0.8333, 0.5, 0.1304], ["C", 0.0, 0.8333, 0.1304], ["C", 0.0, 0.3333, 0.1304], ["Si", 0.1667, 0.6667, 0.1738], ["Si", 0.3333, 0.0, 0.1738], ["Si", 0.1667, 0.1667, 0.1738], ["Si", 0.3333, 0.5, 0.1738], ["Si", 0.5, 0.8333, 0.1738], ["Si", 0.5, 0.3333, 0.1738], ["Si", 0.6667, 0.6667, 0.1738], ["Si", 0.8333, 0.0, 0.1738], ["Si", 0.6667, 0.1667, 0.1738], ["Si", 0.8333, 0.5, 0.1738], ["Si", 0.0, 0.8333, 0.1738], ["Si", 0.0, 0.3333, 0.1738], ["C", 1.0, 0.5, 0.1882], ["C", 0.1667, 0.8333, 0.1882], ["C", 0.0, 0.0, 0.1882], ["C", 0.1667, 0.3333, 0.1882], ["C", 0.3333, 0.6667, 0.1882], ["C", 0.3333, 0.1667, 0.1882], ["C", 0.5, 0.5, 0.1882], ["C", 0.6667, 0.8333, 0.1882], ["C", 0.5, 1.0, 0.1882], ["C", 0.6667, 0.3333, 0.1882], ["C", 0.8333, 0.6667, 0.1882], ["C", 0.8333, 0.1667, 0.1882], ["Si", 1.0, 0.5, 0.2318], ["Si", 0.1667, 0.8333, 0.2318], ["Si", 0.0, 0.0, 0.2318], ["Si", 0.1667, 0.3333, 0.2318], ["Si", 0.3333, 0.6667, 0.2318], ["Si", 0.3333, 0.1667, 0.2318], ["Si", 0.5, 0.5, 0.2318], ["Si", 0.6667, 0.8333, 0.2318], ["Si", 0.5, 1.0, 0.2318], ["Si", 0.6667, 0.3333, 0.2318], ["Si", 0.8333, 0.6667, 0.2318], ["Si", 0.8333, 0.1667, 0.2318], ["C", 0.1667, 0.6667, 0.2463], ["C", 0.3333, 0.0, 0.2463], ["C", 0.1667, 0.1667, 0.2463], ["C", 0.3333, 0.5, 0.2463], ["C", 0.5, 0.8333, 0.2463], ["C", 0.5, 0.3333, 0.2463], ["C", 0.6667, 0.6667, 0.2463], ["C", 0.8333, 0.0, 0.2463], ["C", 0.6667, 0.1667, 0.2463], ["C", 0.8333, 0.5, 0.2463], ["C", 0.0, 0.8333, 0.2463], ["C", 0.0, 0.3333, 0.2463], ["H", 0.1667, 0.6667, 0.2709], ["H", 0.3333, 0.0, 0.2709], ["H", 0.1667, 0.1667, 0.2709], ["H", 0.3333, 0.5, 0.2709], ["H", 0.5, 0.8333, 0.2709], ["H", 0.5, 0.3333, 0.2709], ["H", 0.6667, 0.6667, 0.2709], ["H", 0.8333, 0.0, 0.2709], ["H", 0.6667, 0.1667, 0.2709], ["H", 0.8333, 0.5, 0.2709], ["H", 0.0, 0.8333, 0.2709], ["H", 0.0, 0.3333, 0.2709], ["O", 0.207, 0.2992, 0.7407], ["O", 0.0089, 0.0107, 0.9626], ["Hf", 0.4976, 0.1888, 0.9324], ["O", 0.3705, 0.9972, 0.9081], ["Hf", 0.481, 0.2519, 0.8145], ["O", 0.0459, 0.2208, 0.9077], ["N", 0.8889, 0.1804, 0.7259], ["O", 0.6395, 0.9107, 0.726], ["O", 0.5109, 0.5287, 0.6688], ["O", 0.6598, 0.3277, 0.9628], ["O", 0.2594, 0.7207, 0.7841], ["O", 0.2007, 0.0355, 0.719], ["O", 0.8988, 0.4555, 0.8854], ["O", 0.3588, 0.8321, 0.7163], ["O", 0.6126, 0.3651, 0.9037], ["Hf", 0.9995, 0.3544, 0.6921], ["Hf", 0.3849, 0.0196, 0.6987], ["O", 0.1733, 0.3307, 0.9616], ["O", 0.5068, 0.6665, 0.7838], ["Hf", 0.1989, 0.6812, 0.742], ["O", 0.8888, 0.8929, 0.7289], ["Hf", 0.2912, 0.0565, 0.8718], ["Hf", 0.0112, 0.8392, 0.6971], ["O", 0.099, 0.9839, 0.9014], ["N", 0.9919, 0.1226, 0.7882], ["O", 0.0102, 0.0635, 0.8459], ["O", 0.1573, 0.6738, 0.9025], ["O", 0.3403, 0.6714, 0.6666], ["O", 0.3418, 0.5929, 0.7328], ["Hf", 0.9227, 0.9014, 0.8763], ["O", 0.7421, 0.8395, 0.8419], ["O", 0.6497, 0.4062, 0.8435], ["Hf", 0.2485, 0.2353, 0.7004], ["Hf", 0.6954, 0.0061, 0.9316], ["Hf", 0.3314, 0.6377, 0.815], ["O", 0.8523, 0.3029, 0.7749], ["O", 0.2463, 0.4174, 0.7947], ["O", 0.5227, 0.5765, 0.8464], ["O", 0.9889, 0.4887, 0.9592], ["O", 0.6633, 0.1545, 0.9089], ["O", 0.5522, 0.1334, 0.7242], ["O", 0.0712, 0.7724, 0.7374], ["Y", 0.1147, 0.4353, 0.9206], ["O", 0.7718, 0.9333, 0.8973], ["O", 0.1636, 0.8659, 0.8522], ["Hf", 0.4769, 0.7259, 0.7007], ["O", 0.4932, 0.1293, 0.8514], ["N", 0.3474, 0.5036, 0.9039], ["O", 0.5004, 0.8205, 0.9133], ["Hf", 0.4185, 0.4713, 0.7572], ["O", 0.6325, 0.6374, 0.9033], ["Hf", 0.3076, 0.8141, 0.9311], ["Hf", 0.7091, 0.2747, 0.8689], ["O", 0.3466, 0.1644, 0.6682], ["O", 0.6623, 0.8437, 0.6687], ["O", 0.8238, 0.1487, 0.9624], ["Y", 0.0619, 0.951, 0.7676], ["N", 0.5697, 0.4477, 0.7873], ["O", 0.1736, 0.852, 0.6693], ["O", 0.5038, 0.0036, 0.9605], ["O", 0.4994, 0.9999, 0.6659], ["O", 0.7755, 0.4968, 0.7318], ["Hf", 0.6892, 0.7996, 0.761], ["O", 0.5943, 0.2031, 0.784], ["N", 0.3331, 0.2597, 0.8489], ["O", 0.5032, 0.4901, 0.9643], ["O", 0.6826, 0.9691, 0.7842], ["O", 0.8361, 0.674, 0.6714], ["O", 0.654, 0.8316, 0.9622], ["Hf", 0.0306, 0.296, 0.7614], ["O", 0.1461, 0.5604, 0.8386], ["O", 0.7926, 0.1789, 0.8431], ["N", 0.9958, 0.0008, 0.6725], ["Hf", 0.7239, 0.6216, 0.824], ["O", 0.6632, 0.358, 0.6685], ["Hf", 0.571, 0.7595, 0.8728], ["Hf", 0.8252, 0.0402, 0.8205], ["O", 0.1839, 0.8319, 0.9624], ["O", 0.6, 0.6394, 0.7272], ["Hf", 0.8272, 0.0049, 0.6968], ["Hf", 0.4935, 0.6291, 0.9363], ["Y", 0.8155, 0.5104, 0.9314], ["O", 0.2634, 0.1285, 0.7935], ["O", 0.8342, 0.6695, 0.9619], ["Hf", 0.15, 0.1542, 0.933], ["O", 0.45, 0.3586, 0.7196], ["O", 0.3361, 0.1637, 0.9635], ["O", 0.8332, 0.7943, 0.7892], ["O", 0.9924, 0.5045, 0.6673], ["Hf", 0.0533, 0.6496, 0.8612], ["Hf", 0.6851, 0.1161, 0.7531], ["Hf", 0.1761, 0.2229, 0.8184], ["O", 0.8389, 0.1709, 0.6671], ["Hf", 0.464, 0.4228, 0.8821], ["O", 0.447, 0.7906, 0.8446], ["Hf", 0.6467, 0.4901, 0.6984], ["Hf", 0.7529, 0.4293, 0.7743], ["N", 0.1622, 0.3334, 0.6725], ["O", 0.3457, 0.2232, 0.9081], ["O", 0.3315, 0.664, 0.9613], ["O", 0.8718, 0.5731, 0.8055], ["O", 0.8754, 0.7001, 0.8615], ["O", 0.0607, 0.4727, 0.7318]]}, "structure_after_r2scan": {"lattice_angstrom": [[9.228, 5.328, 0.0], [-9.228, 5.328, 0.0], [0.0, 0.0, 43.454]], "sites_fractional": [["Si", 0.9982, 0.5035, 0.6299], ["Si", 0.1686, 0.8365, 0.6308], ["Si", 0.0019, 0.0035, 0.633], ["Si", 0.1666, 0.3354, 0.6323], ["Si", 0.3326, 0.6679, 0.6296], ["Si", 0.3364, 0.1681, 0.6299], ["Si", 0.4992, 0.5062, 0.6309], ["Si", 0.6653, 0.8352, 0.63], ["Si", 0.5005, 0.0006, 0.6289], ["Si", 0.6653, 0.3376, 0.631], ["Si", 0.8328, 0.6687, 0.6317], ["Si", 0.8326, 0.1685, 0.6291], ["C", 0.1662, 0.6695, 0.6163], ["C", 0.3336, 0.0012, 0.6156], ["C", 0.1678, 0.1685, 0.6173], ["C", 0.3317, 0.5006, 0.6162], ["C", 0.5002, 0.8342, 0.6152], ["C", 0.4994, 0.3374, 0.6164], ["C", 0.6682, 0.6698, 0.6165], ["C", 0.8342, 0.0015, 0.6166], ["C", 0.6667, 0.1705, 0.6163], ["C", 0.8321, 0.5033, 0.6163], ["C", 1.0, 0.8353, 0.6176], ["C", 0.0004, 0.336, 0.6162], ["Si", 0.1665, 0.6672, 0.5727], ["Si", 0.3329, 0.9999, 0.5724], ["Si", 0.1666, 0.1669, 0.5733], ["Si", 0.3327, 0.4993, 0.5729], ["Si", 0.5001, 0.8332, 0.5723], ["Si", 0.4997, 0.3342, 0.5729], ["Si", 0.6671, 0.6671, 0.5729], ["Si", 0.8338, 0.9999, 0.5729], ["Si", 0.6668, 0.1677, 0.5727], ["Si", 0.8328, 0.5007, 0.5728], ["Si", 0.9997, 0.8335, 0.5733], ["Si", 0.0005, 0.3339, 0.5728], ["C", 0.1667, 0.5, 0.5583], ["C", 0.3333, 0.8333, 0.5583], ["C", 0.1667, 1.0, 0.5583], ["C", 0.3333, 0.3333, 0.5583], ["C", 0.5, 0.6667, 0.5583], ["C", 0.5, 0.1667, 0.5583], ["C", 0.6667, 0.5, 0.5583], ["C", 0.8333, 0.8333, 0.5583], ["C", 0.6667, 1.0, 0.5583], ["C", 0.8333, 0.3333, 0.5583], ["C", 0.0, 0.6667, 0.5583], ["C", 0.0, 0.1667, 0.5583], ["Si", 0.1667, 0.5, 0.5148], ["Si", 0.3333, 0.8333, 0.5148], ["Si", 0.1667, 1.0, 0.5148], ["Si", 0.3333, 0.3333, 0.5148], ["Si", 0.5, 0.6667, 0.5148], ["Si", 0.5, 0.1667, 0.5148], ["Si", 0.6667, 0.5, 0.5148], ["Si", 0.8333, 0.8333, 0.5148], ["Si", 0.6667, 1.0, 0.5148], ["Si", 0.8333, 0.3333, 0.5148], ["Si", 0.0, 0.6667, 0.5148], ["Si", 0.0, 0.1667, 0.5148], ["C", 0.1667, 0.6667, 0.5002], ["C", 0.3333, 0.0, 0.5002], ["C", 0.1667, 0.1667, 0.5002], ["C", 0.3333, 0.5, 0.5002], ["C", 0.5, 0.8333, 0.5002], ["C", 0.5, 0.3333, 0.5002], ["C", 0.6667, 0.6667, 0.5002], ["C", 0.8333, 0.0, 0.5002], ["C", 0.6667, 0.1667, 0.5002], ["C", 0.8333, 0.5, 0.5002], ["C", 0.0, 0.8333, 0.5002], ["C", 0.0, 0.3333, 0.5002], ["Si", 0.1667, 0.6667, 0.4568], ["Si", 0.3333, 0.0, 0.4568], ["Si", 0.1667, 0.1667, 0.4568], ["Si", 0.3333, 0.5, 0.4568], ["Si", 0.5, 0.8333, 0.4568], ["Si", 0.5, 0.3333, 0.4568], ["Si", 0.6667, 0.6667, 0.4568], ["Si", 0.8333, 0.0, 0.4568], ["Si", 0.6667, 0.1667, 0.4568], ["Si", 0.8333, 0.5, 0.4568], ["Si", 0.0, 0.8333, 0.4568], ["Si", 0.0, 0.3333, 0.4568], ["C", 1.0, 0.5, 0.4425], ["C", 0.1667, 0.8333, 0.4425], ["C", 0.0, 0.0, 0.4425], ["C", 0.1667, 0.3333, 0.4425], ["C", 0.3333, 0.6667, 0.4425], ["C", 0.3333, 0.1667, 0.4425], ["C", 0.5, 0.5, 0.4425], ["C", 0.6667, 0.8333, 0.4425], ["C", 0.5, 1.0, 0.4425], ["C", 0.6667, 0.3333, 0.4425], ["C", 0.8333, 0.6667, 0.4425], ["C", 0.8333, 0.1667, 0.4425], ["Si", 1.0, 0.5, 0.3989], ["Si", 0.1667, 0.8333, 0.3989], ["Si", 0.0, 0.0, 0.3989], ["Si", 0.1667, 0.3333, 0.3989], ["Si", 0.3333, 0.6667, 0.3989], ["Si", 0.3333, 0.1667, 0.3989], ["Si", 0.5, 0.5, 0.3989], ["Si", 0.6667, 0.8333, 0.3989], ["Si", 0.5, 1.0, 0.3989], ["Si", 0.6667, 0.3333, 0.3989], ["Si", 0.8333, 0.6667, 0.3989], ["Si", 0.8333, 0.1667, 0.3989], ["C", 0.1667, 0.6667, 0.3844], ["C", 0.3333, 0.0, 0.3844], ["C", 0.1667, 0.1667, 0.3844], ["C", 0.3333, 0.5, 0.3844], ["C", 0.5, 0.8333, 0.3844], ["C", 0.5, 0.3333, 0.3844], ["C", 0.6667, 0.6667, 0.3844], ["C", 0.8333, 0.0, 0.3844], ["C", 0.6667, 0.1667, 0.3844], ["C", 0.8333, 0.5, 0.3844], ["C", 0.0, 0.8333, 0.3844], ["C", 0.0, 0.3333, 0.3844], ["H", 0.1667, 0.6667, 0.3597], ["H", 0.3333, 0.0, 0.3597], ["H", 0.1667, 0.1667, 0.3597], ["H", 0.3333, 0.5, 0.3597], ["H", 0.5, 0.8333, 0.3597], ["H", 0.5, 0.3333, 0.3597], ["H", 0.6667, 0.6667, 0.3597], ["H", 0.8333, 0.0, 0.3597], ["H", 0.6667, 0.1667, 0.3597], ["H", 0.8333, 0.5, 0.3597], ["H", 0.0, 0.8333, 0.3597], ["H", 0.0, 0.3333, 0.3597], ["Si", 0.9969, 0.4949, 0.9978], ["Si", 0.1671, 0.8306, 0.9999], ["Si", 0.0001, 0.9977, 0.9999], ["Si", 0.1676, 0.3303, 0.9997], ["Si", 0.3308, 0.6625, 0.0003], ["Si", 0.3323, 0.1633, 0.0015], ["Si", 0.5006, 0.4951, 0.0017], ["Si", 0.6662, 0.8311, 0.0004], ["Si", 0.5002, 0.9987, 0.9998], ["Si", 0.6657, 0.3304, 0.0011], ["Si", 0.8335, 0.6664, 0.999], ["Si", 0.8329, 0.1623, 0.9998], ["C", 0.1639, 0.6616, 0.0136], ["C", 0.3339, 0.9972, 0.0146], ["C", 0.1666, 0.1648, 0.0148], ["C", 0.3331, 0.4979, 0.0144], ["C", 0.4982, 0.8311, 0.0139], ["C", 0.4996, 0.3294, 0.0155], ["C", 0.6668, 0.6654, 0.0145], ["C", 0.8328, 0.9967, 0.0145], ["C", 0.6667, 0.164, 0.0143], ["C", 0.8332, 0.4981, 0.0137], ["C", 0.0009, 0.8316, 0.0139], ["C", 0.9999, 0.3308, 0.0133], ["Si", 0.1656, 0.6652, 0.0575], ["Si", 0.3335, 0.9994, 0.058], ["Si", 0.1665, 0.1664, 0.058], ["Si", 0.3329, 0.4996, 0.0579], ["Si", 0.4994, 0.833, 0.0578], ["Si", 0.5, 0.3326, 0.0584], ["Si", 0.6671, 0.6668, 0.0579], ["Si", 0.8333, 0.9992, 0.0578], ["Si", 0.6665, 0.166, 0.0579], ["Si", 0.8337, 0.4998, 0.0574], ["Si", 0.0001, 0.8329, 0.0575], ["Si", 0.9999, 0.333, 0.0573], ["C", 0.1667, 0.5, 0.0723], ["C", 0.3333, 0.8333, 0.0723], ["C", 0.1667, 1.0, 0.0723], ["C", 0.3333, 0.3333, 0.0723], ["C", 0.5, 0.6667, 0.0723], ["C", 0.5, 0.1667, 0.0723], ["C", 0.6667, 0.5, 0.0723], ["C", 0.8333, 0.8333, 0.0723], ["C", 0.6667, 1.0, 0.0723], ["C", 0.8333, 0.3333, 0.0723], ["C", 0.0, 0.6667, 0.0723], ["C", 0.0, 0.1667, 0.0723], ["Si", 0.1667, 0.5, 0.1159], ["Si", 0.3333, 0.8333, 0.1159], ["Si", 0.1667, 1.0, 0.1159], ["Si", 0.3333, 0.3333, 0.1159], ["Si", 0.5, 0.6667, 0.1159], ["Si", 0.5, 0.1667, 0.1159], ["Si", 0.6667, 0.5, 0.1159], ["Si", 0.8333, 0.8333, 0.1159], ["Si", 0.6667, 1.0, 0.1159], ["Si", 0.8333, 0.3333, 0.1159], ["Si", 0.0, 0.6667, 0.1159], ["Si", 0.0, 0.1667, 0.1159], ["C", 0.1667, 0.6667, 0.1304], ["C", 0.3333, 0.0, 0.1304], ["C", 0.1667, 0.1667, 0.1304], ["C", 0.3333, 0.5, 0.1304], ["C", 0.5, 0.8333, 0.1304], ["C", 0.5, 0.3333, 0.1304], ["C", 0.6667, 0.6667, 0.1304], ["C", 0.8333, 0.0, 0.1304], ["C", 0.6667, 0.1667, 0.1304], ["C", 0.8333, 0.5, 0.1304], ["C", 0.0, 0.8333, 0.1304], ["C", 0.0, 0.3333, 0.1304], ["Si", 0.1667, 0.6667, 0.1738], ["Si", 0.3333, 0.0, 0.1738], ["Si", 0.1667, 0.1667, 0.1738], ["Si", 0.3333, 0.5, 0.1738], ["Si", 0.5, 0.8333, 0.1738], ["Si", 0.5, 0.3333, 0.1738], ["Si", 0.6667, 0.6667, 0.1738], ["Si", 0.8333, 0.0, 0.1738], ["Si", 0.6667, 0.1667, 0.1738], ["Si", 0.8333, 0.5, 0.1738], ["Si", 0.0, 0.8333, 0.1738], ["Si", 0.0, 0.3333, 0.1738], ["C", 1.0, 0.5, 0.1882], ["C", 0.1667, 0.8333, 0.1882], ["C", 0.0, 0.0, 0.1882], ["C", 0.1667, 0.3333, 0.1882], ["C", 0.3333, 0.6667, 0.1882], ["C", 0.3333, 0.1667, 0.1882], ["C", 0.5, 0.5, 0.1882], ["C", 0.6667, 0.8333, 0.1882], ["C", 0.5, 1.0, 0.1882], ["C", 0.6667, 0.3333, 0.1882], ["C", 0.8333, 0.6667, 0.1882], ["C", 0.8333, 0.1667, 0.1882], ["Si", 1.0, 0.5, 0.2318], ["Si", 0.1667, 0.8333, 0.2318], ["Si", 0.0, 0.0, 0.2318], ["Si", 0.1667, 0.3333, 0.2318], ["Si", 0.3333, 0.6667, 0.2318], ["Si", 0.3333, 0.1667, 0.2318], ["Si", 0.5, 0.5, 0.2318], ["Si", 0.6667, 0.8333, 0.2318], ["Si", 0.5, 1.0, 0.2318], ["Si", 0.6667, 0.3333, 0.2318], ["Si", 0.8333, 0.6667, 0.2318], ["Si", 0.8333, 0.1667, 0.2318], ["C", 0.1667, 0.6667, 0.2463], ["C", 0.3333, 0.0, 0.2463], ["C", 0.1667, 0.1667, 0.2463], ["C", 0.3333, 0.5, 0.2463], ["C", 0.5, 0.8333, 0.2463], ["C", 0.5, 0.3333, 0.2463], ["C", 0.6667, 0.6667, 0.2463], ["C", 0.8333, 0.0, 0.2463], ["C", 0.6667, 0.1667, 0.2463], ["C", 0.8333, 0.5, 0.2463], ["C", 0.0, 0.8333, 0.2463], ["C", 0.0, 0.3333, 0.2463], ["H", 0.1667, 0.6667, 0.2709], ["H", 0.3333, 0.0, 0.2709], ["H", 0.1667, 0.1667, 0.2709], ["H", 0.3333, 0.5, 0.2709], ["H", 0.5, 0.8333, 0.2709], ["H", 0.5, 0.3333, 0.2709], ["H", 0.6667, 0.6667, 0.2709], ["H", 0.8333, 0.0, 0.2709], ["H", 0.6667, 0.1667, 0.2709], ["H", 0.8333, 0.5, 0.2709], ["H", 0.0, 0.8333, 0.2709], ["H", 0.0, 0.3333, 0.2709], ["O", 0.2006, 0.2902, 0.7401], ["O", 0.0069, 0.0074, 0.9627], ["Hf", 0.4948, 0.1863, 0.9327], ["O", 0.3662, 0.9935, 0.9088], ["Hf", 0.4751, 0.2434, 0.8143], ["O", 0.0454, 0.22, 0.9083], ["N", 0.888, 0.1746, 0.7261], ["O", 0.6376, 0.9053, 0.7258], ["O", 0.5089, 0.5277, 0.6685], ["O", 0.6577, 0.3245, 0.9629], ["O", 0.2567, 0.7116, 0.7837], ["O", 0.1978, 0.0262, 0.7195], ["O", 0.8943, 0.4507, 0.8853], ["O", 0.3573, 0.8287, 0.7161], ["O", 0.6096, 0.3624, 0.9041], ["Hf", 0.9964, 0.3504, 0.6922], ["Hf", 0.3841, 0.0163, 0.699], ["O", 0.1733, 0.3272, 0.9618], ["O", 0.503, 0.6575, 0.7833], ["Hf", 0.1982, 0.676, 0.7416], ["O", 0.8863, 0.8872, 0.7286], ["Hf", 0.2869, 0.0495, 0.8722], ["Hf", 0.0091, 0.8311, 0.6973], ["O", 0.0925, 0.9789, 0.9013], ["N", 0.9871, 0.1173, 0.7886], ["O", 0.0031, 0.0541, 0.8459], ["O", 0.1557, 0.6688, 0.903], ["O", 0.3376, 0.6695, 0.6666], ["O", 0.3402, 0.5878, 0.7322], ["Hf", 0.9145, 0.8925, 0.8765], ["O", 0.736, 0.8304, 0.842], ["O", 0.6417, 0.4011, 0.844], ["Hf", 0.2351, 0.2215, 0.6996], ["Hf", 0.694, 0.0052, 0.9316], ["Hf", 0.3285, 0.6296, 0.8148], ["O", 0.8485, 0.2985, 0.7742], ["O", 0.2392, 0.4087, 0.7945], ["O", 0.5141, 0.5704, 0.846], ["O", 0.9887, 0.487, 0.9596], ["O", 0.6602, 0.1521, 0.9089], ["O", 0.5515, 0.129, 0.7246], ["O", 0.0671, 0.764, 0.7372], ["Y", 0.1183, 0.4346, 0.9218], ["O", 0.768, 0.9329, 0.8968], ["O", 0.1627, 0.8594, 0.8525], ["Hf", 0.4758, 0.7206, 0.7002], ["O", 0.4897, 0.124, 0.8519], ["N", 0.352, 0.507, 0.9037], ["O", 0.4987, 0.8186, 0.9135], ["Hf", 0.4131, 0.4618, 0.7562], ["O", 0.6358, 0.6386, 0.9028], ["Hf", 0.3061, 0.8106, 0.9316], ["Hf", 0.7045, 0.2694, 0.8687], ["O", 0.3437, 0.1608, 0.6682], ["O", 0.6614, 0.8399, 0.6684], ["O", 0.8223, 0.1471, 0.9624], ["Y", 0.0576, 0.9457, 0.7673], ["N", 0.5625, 0.4384, 0.7871], ["O", 0.1708, 0.8471, 0.6692], ["O", 0.5029, 0.0015, 0.9606], ["O", 0.4977, 0.9973, 0.6661], ["O", 0.7689, 0.4912, 0.7312], ["Hf", 0.6844, 0.7925, 0.7606], ["O", 0.591, 0.1947, 0.7846], ["N", 0.3281, 0.2516, 0.8491], ["O", 0.5012, 0.4892, 0.9643], ["O", 0.679, 0.9617, 0.7841], ["O", 0.8334, 0.6707, 0.6711], ["O", 0.6545, 0.8309, 0.9622], ["Hf", 0.0289, 0.2926, 0.762], ["O", 0.1444, 0.5549, 0.8389], ["O", 0.7881, 0.1724, 0.843], ["N", 0.0015, 0.0027, 0.6733], ["Hf", 0.7187, 0.6152, 0.824], ["O", 0.6605, 0.3526, 0.6683], ["Hf", 0.5631, 0.7538, 0.8726], ["Hf", 0.8193, 0.0319, 0.8207], ["O", 0.1834, 0.8297, 0.9625], ["O", 0.5971, 0.6323, 0.7268], ["Hf", 0.8256, 0.0004, 0.6967], ["Hf", 0.4999, 0.6313, 0.9364], ["Y", 0.8148, 0.5057, 0.9317], ["O", 0.258, 0.1215, 0.7938], ["O", 0.831, 0.6645, 0.9619], ["Hf", 0.1476, 0.1499, 0.9332], ["O", 0.4418, 0.3499, 0.7184], ["O", 0.3338, 0.1612, 0.9636], ["O", 0.829, 0.789, 0.789], ["O", 0.9908, 0.5009, 0.6674], ["Hf", 0.0515, 0.6432, 0.8619], ["Hf", 0.6836, 0.1097, 0.7533], ["Hf", 0.1698, 0.2145, 0.819], ["O", 0.8372, 0.167, 0.6673], ["Hf", 0.4614, 0.4179, 0.8819], ["O", 0.4428, 0.7861, 0.8438], ["Hf", 0.6399, 0.483, 0.6979], ["Hf", 0.7453, 0.4211, 0.7735], ["N", 0.158, 0.3299, 0.6723], ["O", 0.3422, 0.22, 0.908], ["O", 0.3319, 0.6609, 0.9612], ["O", 0.8615, 0.5624, 0.8048], ["O", 0.8741, 0.6942, 0.8608], ["O", 0.0594, 0.4681, 0.7319]]}, "definitions": "The barrier for holes is the channel's valence edge less the insulator's, and that for electrons is the insulator's conduction edge less the channel's. By our own rule, the glass's valence edge passes over one filled level for every 20 anions, which in oxides usually puts it 0.2 to 0.7 eV under the highest, and with nitrogen can put it further. Its conduction edge passes over up to as many empty levels that are spread over fewer than ten atoms.", "run_times": ["r²SCAN and HSE06 on the channel's crystal (8 atoms): 8 s on 16 vCPUs (Intel Xeon).", "melt, quench and vibrations of the glass with PET-MAD, 6 runs (100 atoms): 1,628 to 2,664 s each on 4 vCPUs (AMD EPYC).", "r²SCAN relaxation of the glass in the DFT code, 6 runs (100 atoms): 300 to 1,150 s each on 16 vCPUs (Intel Xeon).", "levels of the glass in the DFT code, once with HSE06 and twice with dielectric-dependent PBE0, 6 runs (100 atoms): 595 to 1,118 s each on 16 vCPUs (Intel Xeon).", "melt and quench of the insulator on the channel with PET-MAD, 10 runs (271 atoms): 1,139 to 1,731 s each on 16 vCPUs (AMD EPYC).", "r²SCAN relaxation of the stack in the DFT code, 10 runs (367 atoms): 329 to 711 s each on 16 vCPUs (Intel Xeon)."]}